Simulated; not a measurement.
{"formula": "K2Zn(SO4)2·6H2O", "space_group": "P2_1/c", "property": "elastic stiffness", "method": {"name": "r²SCAN, from the stresses under strains of about 1% with the atoms relaxed, at 0 K", "program": "dft", "known_error": "In our tests of r²SCAN on semiconductors and insulators without moments, the bulk modulus was typically 6% from the measured one (167 crystals), and the shear modulus 4%, mostly too high (57)."}, "notes": ["The constants are the independent ones, in Voigt's notation, with x along a and y in the plane of a and b.", "The first three moduli are a polycrystal's, as Hill's means of Reuss's and Voigt's bounds, and they give the sound speeds and the Debye temperature. The hydrostatic bulk modulus is a single crystal's, in the limit of zero pressure. The minimum conductivity is Cahill's estimate of what vibrations alone would carry in the same solid fully disordered, at high temperature, and isn't the crystal's.", "An elastically stable crystal can still have unstable vibrations.", "The remaining notes are on the crystal's structure and ground state.", "The gap in r²SCAN is typically 20 to 30% too narrow, by our tests."], "caution": "The crystal's structure or ground state is in some doubt; see the notes after the results.", "structure": {"cell": {"a": 6.156, "b": 12.111, "c": 8.956, "beta": 104.42}, "sites": [["K", "4e", 0.3444, 0.1574, 0.6345], ["Zn", "2a", 0, 0, 0], ["H", "4e", -0.0027, 0.1915, 0.8563], ["H", "4e", 0.0737, 0.6011, 0.7718], ["H", "4e", 0.0922, 0.1241, 0.2542], ["H", "4e", 0.3211, 0.0876, 0.2201], ["H", "4e", 0.3293, 0.6452, 0.5274], ["H", "4e", 0.3384, 0.559, 0.3982], ["S", "4e", 0.2768, 0.6331, 0.0875], ["O", "4e", 0.0343, 0.1168, 0.8276], ["O", "4e", 0.0533, 0.6703, 0.1037], ["O", "4e", 0.1687, 0.1135, 0.1717], ["O", "4e", 0.2532, 0.5721, 0.9416], ["O", "4e", 0.2995, 0.5674, 0.4974], ["O", "4e", 0.3832, 0.5592, 0.2178], ["O", "4e", 0.4251, 0.7304, 0.0909]], "relaxed_in": "r²SCAN", "starting_structure": "a measured one from the Crystallography Open Database"}, "values": {"bulk_modulus_GPa": 28.2, "shear_modulus_GPa": 11.8, "young_modulus_GPa": 31.0, "poisson_ratio": 0.32, "elastically_stable": true, "elastic_constants_GPa": {"C11": 40.8, "C12": 21.9, "C13": 21.7, "C22": 46.9, "C23": 16.9, "C33": 46.3, "C44": 10.4, "C55": 16.6, "C66": 9.6, "C15": -5.4, "C25": 0.7, "C35": -1.3, "C46": -0.2}, "density_g_per_cm3": 2.28, "hydrostatic_bulk_modulus_GPa": 28.1, "bulk_modulus_bounds_GPa": [28.1, 28.3], "shear_modulus_bounds_GPa": [11.3, 12.2], "universal_anisotropy_index": 0.4, "bulk_over_shear_modulus": 2.4, "young_moduli_along_x_y_z_GPa": [24.2, 33.6, 33.9], "linear_compressibilities_along_x_y_z_per_TPa": [13.1, 11.0, 11.6], "longitudinal_sound_speed_km_per_s": 4.39, "transverse_sound_speed_km_per_s": 2.27, "mean_sound_speed_km_per_s": 2.54, "debye_temperature_K": 347, "minimum_lattice_thermal_conductivity_W_per_m_K": 1.0}, "measured": ["Measured: density 2.2458 g/cm³ (293 K)."], "ground_state": {"method": "r²SCAN", "program": "dft", "energy_above_hull_meV_per_atom": 0, "magnetic_order": "none"}, "notes_on_the_results": {"notes": ["The remaining notes are on the crystal's structure and ground state.", "Learned potentials relaxed some other structures of this formula and put them higher, and DFT didn't calculate them, so one may still be lower."]}, "run_times": {"this_property": ["r²SCAN relaxation in a fixed cell for the elastic constants, 9 runs (62 atoms, 36 k-points): from 29 s (4 steps) to 65 s (7 steps) on 16 vCPUs (AMD EPYC), summing to 7.3 min."]}}